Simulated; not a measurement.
{"material": "amorphous Hf₈₃Al₁₇ oxide", "family": "amorphous high-κ oxides", "design": {"base": "Hf", "second": "Al", "second_percent": 17, "third": null, "third_percent": 0, "fourth": null, "fourth_percent": 0, "nitrogen": 0}, "nominal_atomic_percent": {"Al": 5.83, "Hf": 28.47, "O": 65.69}, "method": "One cell of this glass, which learned potentials quenched from the melt and DFT then relaxed. One cell's values scatter about the glass's. Springs kept the hot anions from pairing. So fast a quench leaves more disorder than a real glass has, and the composition may really crystallise or unmix. VASP then calculated the cells in r²SCAN+rVV10 at one k-point, without spin. A learned potential proposes how the ions follow a strain or a field, and directions in which it slides are pinned. That can leave one cell's modulus a fifth too high. The moduli are Voigt's averages, an upper bound. Neighbours are counted within 1.32 times the cation's usual distance to its three nearest anions, and their means are over the cations. The mean bond length averages each kind of bond's median. The formation energy is from the elements' crystals and molecules, with no correction. The electrons' responses are plain r²SCAN's. The spectrum is of independent electrons on a finer mesh, with the empty bands raised by HSE06's shift. Tauc's line is fitted where α is 30,000 to 200,000 per cm, and no gap is given where it ends well below the cells' lowest transitions. The index is at 633 nm, from ε∞ in a finite field, with that spectrum's dispersion.", "check_against_measurements": {"summary": "Against measurements on dense films and bulk glasses of oxides and oxynitrides, this method's mean error, and its root-mean-square error in a change, were: density 1% low and 5% (45 cases); Young's modulus 18% low and 21% (29 cases); index 1% high and 3% (34 cases); dielectric constant κ 3% low and 37% (76 cases); Tauc gap 13% low and 23% (31 cases, and 1 with no value). Over amorphous materials of all sorts, they were 1% high and 2% for 50 bond lengths, and 1% high and 13% for 53 coordination numbers. No formation energy or thermal conductivity was compared.", "properties": {"density": {"bar": "met", "least_change_taken_as_resolved": "12%"}, "Young's modulus": {"bar": "missed, with an error in a change of 21% (23% among films), against a bar of 11% and 64% for predicting no change", "least_change_taken_as_resolved": "26%"}, "refractive index": {"bar": "missed, with an error in a change of 4.1% among films, against a bar of 3.5% and 19% for predicting no change", "least_change_taken_as_resolved": "7%"}, "dielectric constant κ": {"bar": "missed, with an error in a change of 37% (45% among films), against a bar of 15% and 90% for predicting no change", "least_change_taken_as_resolved": "57%"}, "Tauc gap": {"bar": "missed, with an error in a change of 23%, against a bar of 9% and 39% for predicting no change", "least_change_taken_as_resolved": "26%"}, "mean bond length": {"bar": "missed, with an error in a change of 2.7% among films, against a bar of 2% and 22% for predicting no change", "least_change_taken_as_resolved": "4%"}, "mean coordination number": {"bar": "missed, with an error in a change of 13% (15% among films), against a bar of 10% and 69% for predicting no change", "least_change_taken_as_resolved": "17%"}}}, "atoms_in_the_cell": {"Al": 6, "Hf": 29, "O": 67}, "density_g_per_cm3": 8.546, "youngs_modulus_gpa": 149.093, "mean_coordination": 6.0, "mean_bond_length_angstrom": 2.057, "formation_energy_ev_per_atom": -3.649, "bulk_modulus_gpa": 137.066, "shear_modulus_gpa": 56.53, "failures": [], "structure_from_the_learned_potential": {"cubic_cell_side_angstrom": 10.779, "positions_angstrom": {"Al": [[8.571, 8.408, 5.942], [7.749, 5.881, 4.3], [5.709, 10.207, 4.766], [3.139, 10.074, 1.271], [5.942, 7.746, 5.829], [3.508, 5.568, 6.19]], "Hf": [[3.242, 4.146, 2.881], [9.323, 3.909, 6.608], [7.289, 6.422, 8.782], [0.196, 9.915, 0.541], [5.802, 1.755, 1.88], [7.196, 2.354, 4.65], [2.04, 3.874, 8.199], [5.157, 7.49, 2.757], [8.124, 9.823, 3.001], [8.782, 7.057, 1.099], [9.202, 2.063, 1.915], [1.347, 6.912, 10.33], [1.334, 1.448, 3.088], [10.191, 4.714, 3.305], [5.944, 3.433, 8.053], [5.755, 0.238, 7.719], [2.598, 9.714, 4.769], [4.295, 5.832, 10.328], [3.095, 2.158, 0.105], [0.339, 6.767, 5.609], [9.832, 0.353, 5.511], [2.43, 0.701, 7.508], [1.643, 6.951, 2.588], [7.793, 1.028, 10.066], [3.783, 8.419, 7.872], [10.236, 9.591, 8.216], [6.103, 8.722, 0.024], [4.078, 2.648, 5.607], [10.002, 4.145, 10.153]], "O": [[3.896, 10.324, 8.598], [9.918, 3.962, 1.411], [1.802, 7.877, 4.51], [7.056, 8.938, 4.829], [10.733, 6.569, 0.981], [10.556, 3.581, 8.148], [4.492, 8.938, 4.227], [6.15, 6.581, 4.379], [1.7, 8.57, 1.262], [2.719, 2.537, 3.984], [0.94, 5.098, 9.617], [4.45, 6.99, 6.498], [2.597, 10.545, 2.904], [8.63, 0.875, 3.876], [7.125, 1.744, 8.258], [7.467, 2.793, 2.616], [5.883, 5.065, 9.271], [3.638, 0.493, 5.707], [8.892, 2.082, 6.094], [1.946, 0.151, 0.228], [9.531, 10.444, 9.891], [8.881, 6.749, 5.303], [3.804, 4.566, 4.805], [6.351, 0.73, 5.788], [4.291, 0.706, 0.926], [1.399, 4.9, 2.869], [0.938, 0.272, 4.78], [3.964, 4.292, 7.341], [0.587, 8.637, 9.608], [1.847, 5.818, 6.729], [8.7, 5.608, 10.158], [8.707, 10.012, 6.928], [7.833, 4.65, 7.746], [8.225, 4.22, 4.705], [7.262, 7.486, 7.074], [10.673, 4.771, 5.4], [10.485, 2.653, 3.509], [2.058, 1.999, 9.096], [9.305, 2.279, 10.536], [5.527, 6.497, 0.987], [6.065, 3.386, 6.096], [7.867, 0.442, 1.3], [10.699, 6.694, 3.599], [6.203, 0.03, 3.156], [3.011, 6.995, 9.13], [9.52, 8.878, 1.665], [4.563, 1.867, 7.735], [7.039, 8.335, 1.931], [6.49, 10.25, 9.544], [3.578, 6.374, 3.073], [7.853, 7.868, 10.192], [0.391, 0.293, 7.361], [1.887, 2.675, 1.515], [2.306, 9.283, 6.837], [9.479, 9.353, 4.569], [10.227, 7.943, 6.999], [4.425, 3.332, 1.463], [3.404, 4.001, 9.842], [4.444, 8.859, 1.248], [10.613, 0.572, 1.903], [6.392, 2.24, 10.757], [8.391, 5.852, 2.649], [2.686, 6.104, 0.802], [5.347, 9.272, 6.704], [5.409, 7.596, 9.291], [2.184, 2.533, 6.622], [5.28, 2.4, 3.877]]}}, "structure_relaxed_by_dft": {"cubic_cell_side_angstrom": 10.759, "positions_angstrom": {"Al": [[8.551, 8.386, 5.942], [7.723, 5.859, 4.302], [5.679, 10.195, 4.759], [3.136, 10.051, 1.263], [5.927, 7.736, 5.813], [3.501, 5.559, 6.168]], "Hf": [[3.234, 4.15, 2.856], [9.296, 3.903, 6.607], [7.268, 6.412, 8.77], [0.192, 9.893, 0.541], [5.796, 1.768, 1.868], [7.187, 2.34, 4.637], [2.031, 3.872, 8.176], [5.164, 7.479, 2.751], [8.115, 9.808, 3.007], [8.756, 7.039, 1.101], [9.187, 2.06, 1.903], [1.356, 6.908, 10.325], [1.33, 1.455, 3.091], [10.164, 4.705, 3.316], [5.916, 3.422, 8.056], [5.752, 0.238, 7.698], [2.589, 9.692, 4.757], [4.291, 5.809, 10.322], [3.097, 2.141, 0.089], [0.328, 6.762, 5.6], [9.82, 0.353, 5.517], [2.434, 0.7, 7.492], [1.635, 6.931, 2.59], [7.778, 1.034, 10.033], [3.778, 8.396, 7.862], [10.187, 9.576, 8.213], [6.097, 8.716, 0.021], [4.081, 2.646, 5.586], [9.998, 4.16, 10.16]], "O": [[3.894, 10.301, 8.583], [9.914, 3.955, 1.419], [1.806, 7.854, 4.507], [7.043, 8.929, 4.813], [10.706, 6.537, 0.98], [10.538, 3.59, 8.138], [4.479, 8.918, 4.21], [6.134, 6.568, 4.381], [1.699, 8.53, 1.236], [2.729, 2.527, 3.962], [0.956, 5.094, 9.605], [4.441, 6.98, 6.488], [2.564, 10.508, 2.886], [8.633, 0.871, 3.86], [7.117, 1.741, 8.229], [7.46, 2.795, 2.608], [5.873, 5.056, 9.265], [3.652, 0.481, 5.686], [8.885, 2.073, 6.087], [1.951, 0.146, 0.214], [9.514, 10.452, 9.889], [8.864, 6.726, 5.295], [3.8, 4.56, 4.786], [6.344, 0.732, 5.773], [4.292, 0.694, 0.938], [1.391, 4.89, 2.883], [0.947, 0.278, 4.782], [3.965, 4.288, 7.32], [0.559, 8.614, 9.592], [1.844, 5.809, 6.717], [8.673, 5.6, 10.151], [8.667, 9.992, 6.923], [7.809, 4.653, 7.737], [8.21, 4.204, 4.701], [7.246, 7.481, 7.059], [10.653, 4.764, 5.406], [10.466, 2.644, 3.51], [2.045, 1.988, 9.07], [9.265, 2.305, 10.51], [5.545, 6.493, 0.978], [6.062, 3.369, 6.09], [7.834, 0.454, 1.288], [10.669, 6.684, 3.591], [6.195, 0.044, 3.156], [3.007, 6.975, 9.126], [9.511, 8.865, 1.669], [4.546, 1.859, 7.72], [7.033, 8.321, 1.933], [6.492, 10.227, 9.514], [3.58, 6.368, 3.062], [7.846, 7.866, 10.174], [0.379, 0.282, 7.349], [1.895, 2.673, 1.505], [2.302, 9.273, 6.821], [9.476, 9.324, 4.576], [10.19, 7.917, 7.007], [4.424, 3.337, 1.44], [3.409, 3.975, 9.806], [4.433, 8.834, 1.241], [10.6, 0.583, 1.885], [6.346, 2.239, 10.699], [8.366, 5.84, 2.655], [2.683, 6.054, 0.815], [5.332, 9.257, 6.682], [5.396, 7.585, 9.273], [2.187, 2.525, 6.6], [5.274, 2.4, 3.857]]}}, "run_times": ["melt and quench on the learned potential PET-MAD-S 1.6, 4 runs (99 to 102 atoms): 5,685 to 7,754 s each on 4 vCPUs (AMD EPYC).", "r²SCAN+rVV10 relaxation in VASP, 6 runs (99 to 102 atoms): 296 to 862 s each on 16 vCPUs (AMD EPYC, Intel Xeon).", "r²SCAN response to a field in VASP, 4 runs (99 to 102 atoms): 905 to 1,608 s each on 16 vCPUs (AMD EPYC, Intel Xeon).", "r²SCAN+rVV10 force constants in VASP, 4 runs (99 to 102 atoms): 499 to 977 s each on 16 vCPUs (AMD EPYC).", "r²SCAN+rVV10 elastic constants in VASP, 6 runs (99 to 102 atoms): 749 to 1,964 s each on 16 vCPUs (AMD EPYC, Intel Xeon).", "HSE06 levels in VASP, 4 runs (99 to 102 atoms): 165 to 291 s each on 16 vCPUs (AMD EPYC, Intel Xeon).", "r²SCAN optical spectrum in VASP, 4 runs (99 to 102 atoms): 588 to 995 s each on 16 vCPUs (AMD EPYC, Intel Xeon).", "melt and quench on the learned potential PET-MAD-S 1.6 (with VASP's single points, to correct its pressure), 2 runs (102 atoms): 5,303 to 6,461 s each on 4 vCPUs (Intel Xeon)."]}